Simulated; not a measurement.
{"formula": "Nb5Si4", "space_group": "P6_3/mcm", "property": "relaxed structure and formation energy", "method": {"name": "r²SCAN", "program": "dft", "known_error": "On alloys and other crystals with few anions or none in our tests, it missed measured formation enthalpies by 0.05 eV per atom and volumes by 1.5% on average. Its competing phases and elements may have used any of our builds. Put on one zero, their energies agreed within 0.13 meV per atom in nine of ten, but about one magnetic run in fifty ended in another state."}, "notes": ["A learned potential took the relaxation's first steps, and DFT finished it. No distortion of lower symmetry was looked for, except any that an order of spins or orbitals brings, so the crystal may be unstable against one.", "The hull is built from a list of measured and predicted phases of these elements, in the same method. Most of those were relaxed by a learned potential and then loosely by DFT, which in a few left the potential's cell as it was.", "In our tests the cohesive energies of 22 transition metals missed by 0.4 eV per atom on average, and a compound carries its elements' errors in proportion.", "The states at the Fermi level are averaged over about 0.1 eV.", "A label such as Nb1 counts that element's sites, in the structure's order.", "The formation energy is relative to bcc Nb and diamond Si.", "Our list of phases has no other structure of this formula, so none was compared."], "structure": {"cell": {"a": 7.824, "c": 5.32}, "sites": [["Nb", "4d", "1/3", "2/3", 0], ["Nb", "6g", 0.271, 0, 0.25], ["Si", "2b", 0, 0, 0], ["Si", "6g", 0.6027, 0, 0.25]], "relaxed_in": "r²SCAN", "before_relaxation": {"source": "a calculated one from the Open Quantum Materials Database", "space_group": "P6_3/mcm", "cell": {"a": 7.854, "c": 5.344}, "sites": [["Nb", "4d", "1/3", "2/3", 0], ["Nb", "6g", 0.2715, 0, 0.25], ["Si", "2b", 0, 0, 0], ["Si", "6g", 0.6034, 0, 0.25]]}}, "values": {"formation_energy_eV_per_atom": -0.619, "energy_above_hull_meV_per_atom": 70, "cohesive_energy_eV_per_atom": 6.27, "band_gap_eV": 0.0, "states_at_fermi_level_per_eV_per_atom": 0.44, "unenhanced_sommerfeld_coefficient_mJ_per_K2_per_mol_of_atoms": 1.05, "density_g_per_cm3": 6.79, "volume_Å3_per_atom": 15.67, "magnetic_order": "none", "dimensions_of_bonding": 3, "is_polar": false, "nearest_neighbours_Å": {"Nb–Si": 2.5, "Nb–Nb": 2.66}, "neighbours": {"Nb1": "8 Nb (2 at 2.66 and 6 at 3.18 Å) and 6 Si at 2.74 Å", "Nb2": "7 Si at 2.50 to 2.84 Å and 8 Nb (4 at 3.18 and 4 at 3.40 Å)", "Si1": "6 Nb at 2.50 Å and 2 Si at 2.66 Å", "Si2": "9 Nb at 2.60 to 2.84 Å"}, "lowest_mixture_of_other_formulas": [{"formula": "Nb5Si3", "space_group": "I4/mcm", "share_of_atoms": 0.762, "formation_energy_eV_per_atom": -0.738, "structure_is_from": "the Materials Project"}, {"formula": "NbSi2", "space_group": "P6_422", "share_of_atoms": 0.238, "formation_energy_eV_per_atom": -0.535, "structure_is_from": "the Materials Project"}], "energy_above_that_mixture_meV_per_atom": 70}, "notes_on_the_results": {"notes": ["No lower state came from starting with parallel spins."]}, "run_times": {"relaxation_and_ground_state": ["The learned potential PET-MAD, first guess at the structure, which DFT may not use (18 atoms): 9 s on 4 vCPUs (Intel Xeon).", "r²SCAN single point, 4 runs (18 atoms): from 14 s (175 k-points, light settings) to 28 s (175 k-points, spin-polarised, light settings) on 4 vCPUs (AMD EPYC), summing to 85 s.", "r²SCAN single point (18 atoms, 490 k-points): 8 s on 16 vCPUs (AMD EPYC).", "r²SCAN relaxation, 2 runs (18 atoms): 9 s (175 k-points, 5 steps) and 11 s (490 k-points, 4 steps) on 16 vCPUs (AMD EPYC).", "r²SCAN single point with band energies (18 atoms, 200 k-points, bands at 104 k-points): 16 s on 16 vCPUs (AMD EPYC).", "Together these used 18 vCPU-minutes."]}}